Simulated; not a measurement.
{"material": "AlN with Zn on 8.33% of the cation sites and Hf on 8.33% of the cation sites, as a (0001) film at -3% biaxial strain", "wanted": "its permittivity, stiffness and piezoelectric constants", "series": ["AlN with 4 X on cation sites and 4 Hf on cation sites, in a cell of 48 formula units, as a film at -3% strain: the element X changes", "AlN with 4 Zn on cation sites and 4 X on cation sites, in a cell of 48 formula units, as a film at -3% strain: the element X changes", "AlN with 4 Zn on cation sites and 4 Hf on cation sites, in a cell of 48 formula units, as a film: the strain changes", "AlN with n Zn on cation sites and n Hf on cation sites, in a cell of 48 formula units, as a film at -3% strain: the number n changes"], "method": "Plane-wave PAW DFT in our DFT code, at 0 K, in a neutral periodic cell of 48 formula units, Al40Zn4Hf4N48, with a smooth cutoff centred at 570 eV (510 in HSE06). Structures were searched with the learned potential PET-MAD, and relaxed on the forces of r²SCAN+rVV10. The cations are in one fixed quasi-random arrangement. The film is a bulk cell with no surfaces, whose plane is held at this strain from the same composition's stress-free wurtzite phase (positive is tensile). Its height is free. Values in r²SCAN, PBEsol and LDA are each relaxed again in that functional, on its own lattice. Gaps are between the last filled and the first empty level on four k-points that include Γ, after a search for lower electronic states, and HSE06's are on the r²SCAN+rVV10 structures. Optical permittivities and Born charges are by perturbation theory, on k-points that our DFT code refines. The ions' harmonic response, the stiffness and the Berry phases are by finite differences on the k-point (¼, ¼, ¼).", "definitions": "Permittivities are relative and at fixed strain, stiffnesses are at fixed field, and piezoelectric constants are the proper ones. All are those of one domain, with no part from moving walls, hopping defects or a change of phase. Axis 3 is c, from a cation to the anion that it bonds along c, and the tensors are averaged about it. d33f = e33/C33 and e31f = e31 − e33·C13/C33 are a clamped film's, kt² = e33²/(e33² + ε₀·ε33·C33), and the sound speed is the longitudinal one at open circuit. Stiffnesses are the slopes of the stress in the strained state, and C13 is that of σ3. The effective polar frequency is that at which one vibration with all the Born charges' strength would give the ions' part of the permittivity. The shifts are means along axis 3, for a field or a strain along it, and linearity is tested only there. Coordinations are Hoppe's effective ones.", "known_errors": ["Mean errors of r²SCAN+rVV10 against measurements at room temperature, with marks that were set beforehand: undoped wurtzites' stiffness, 5% on 15 values (mark 10%); undoped wurtzites' piezoelectric constants, 17% on 6 values (mark 20%); undoped wurtzites' static permittivity, 8% on 5 values (mark 15%); AlScN's stiffness, 5% on 14 values (mark 10%) and 8% on 6 changes with doping (mark 50%); AlScN's piezoelectric constants e, 10% on 11 values (mark 20%) and 22% on 2 changes with doping (mark 50%); AlScN's piezoelectric constants d, 13% on 7 values (mark 30%); d33 in wurtzite alloys other than AlScN, 57% on 4 values (mark 30%), which misses; their gain in d33, 37% on 6 changes with doping (mark 50%); AlN alloys' coupling, 36% on 7 values (mark 30%) and 65% on 2 changes with doping (mark 50%), which misses; AlN alloys' sound speed, 6% on 5 values (mark 7%) and 20% on 3 changes with doping (mark 50%); AlN alloys' static permittivity, 19% on 8 values (mark 20%); wurtzites' optical permittivity, 12% on 11 values (mark 10%) and 37% on 5 changes with doping (mark 50%), which misses.", "For AlN and its alloys alone, the sizes were off by these amounts: static permittivity −35 to +15% (9 values); constants e −13 to +24% (14 values); constants d −22 to +28% (9 values); coupling −4 to +94% (7 values); stiffness −16 to +14% (19 values); optical permittivity −6 to −3% (3 values).", "Most alloys' measured values are films' or resonators', and laboratories differ by up to about half, so that error may not all be the method's. Strained films, GaN's piezoelectric constants and hosts other than AlN, GaN and ZnO weren't checked against measurements.", "Against denser k-meshes, in three alloys, the semilocal permittivities, stiffnesses and e33 moved by 0.2% at most, and the shears' e by under 2%.", "In 8 polar cells VASP, along our DFT code's patterns of shifts, differed on average by 12.6% in the ions' part of ε33, 1.2% in e33 and 0.3% in C33.", "In 12 nitride alloys, the standard deviation between two or three quasi-random arrangements was 0 to 8% in e33, 1 to 12% in d33f and 0 to 5% in ε33."], "phases": {"wurtzite": {"static_permittivity_33": {"r²SCAN+rVV10": 10.46, "r²SCAN": 10.52, "PBEsol": 11.16, "LDA": 10.87}, "static_permittivity_11": {"r²SCAN+rVV10": 8.22, "r²SCAN": 8.23, "PBEsol": 8.79, "LDA": 8.61}, "optical_permittivity_33": {"r²SCAN+rVV10": 4.92, "r²SCAN": 4.89, "PBEsol": 5.38, "LDA": 5.3}, "optical_permittivity_11": {"r²SCAN+rVV10": 4.58, "r²SCAN": 4.56, "PBEsol": 5.0, "LDA": 4.93}, "e33_C_per_m2": {"r²SCAN+rVV10": 1.24, "r²SCAN": 1.19, "PBEsol": 1.31, "LDA": 1.38}, "e31_C_per_m2": {"r²SCAN+rVV10": -0.83, "r²SCAN": -0.81, "PBEsol": -0.85, "LDA": -0.87}, "e15_C_per_m2": {"r²SCAN+rVV10": -0.55, "r²SCAN": -0.53, "PBEsol": -0.57, "LDA": -0.59}, "d33f_pm_per_V": {"r²SCAN+rVV10": 3.08, "r²SCAN": 2.97, "PBEsol": 3.5, "LDA": 3.51}, "e31f_C_per_m2": {"r²SCAN+rVV10": -1.21, "r²SCAN": -1.17, "PBEsol": -1.28, "LDA": -1.33}, "thickness_coupling_kt2_percent": {"r²SCAN+rVV10": 3.9, "r²SCAN": 3.6, "PBEsol": 4.4, "LDA": 4.8}, "C33_GPa": {"r²SCAN+rVV10": 402, "r²SCAN": 400, "PBEsol": 374, "LDA": 392}, "C11_GPa": {"r²SCAN+rVV10": 408, "r²SCAN": 407, "PBEsol": 379, "LDA": 397}, "C12_GPa": {"r²SCAN+rVV10": 183, "r²SCAN": 180, "PBEsol": 175, "LDA": 185}, "C13_GPa": {"r²SCAN+rVV10": 125, "r²SCAN": 122, "PBEsol": 124, "LDA": 132}, "C44_GPa": {"r²SCAN+rVV10": 90, "r²SCAN": 91, "PBEsol": 81, "LDA": 84}, "sound_speed_along_c_km_per_s": {"r²SCAN+rVV10": 9.61, "r²SCAN": 9.59, "PBEsol": 9.32, "LDA": 9.45}, "gap_eV": {"r²SCAN+rVV10": 2.84, "r²SCAN": 2.87, "PBEsol": 2.43, "LDA": 2.42, "HSE06": 3.67}, "lattice_constants_A": {"r²SCAN+rVV10": [3.067, 5.11], "r²SCAN": [3.071, 5.116], "PBEsol": [3.074, 5.121], "LDA": [3.049, 5.08]}, "what_explains_them_in_r²SCAN+rVV10": {"c_over_a": 1.666, "mean_u": 0.3752, "least_and_most_buckling_of_a_column_A": [0.44, 0.7], "volume_per_cation_site_A3": 20.81, "density_g_per_cm3": 4.534, "by_element": {"Al": {"coordination": 4.0, "bond_A": 1.867, "bader_charge_e": 2.5, "born_charge_11_33_e": [2.57, 2.7], "shift_against_N_pm_per_MV_per_cm": 0.2, "shift_against_N_pm_per_percent_of_strain": 0.72}, "Zn": {"coordination": 4.0, "bond_A": 2.002, "bader_charge_e": 1.09, "born_charge_11_33_e": [1.71, 1.96], "shift_against_N_pm_per_MV_per_cm": 0.24, "shift_against_N_pm_per_percent_of_strain": 0.86}, "Hf": {"coordination": 4.0, "bond_A": 2.012, "bader_charge_e": 2.3, "born_charge_11_33_e": [3.58, 4.06], "shift_against_N_pm_per_MV_per_cm": 0.38, "shift_against_N_pm_per_percent_of_strain": 2.19}, "N": {"coordination": 3.9, "bond_A": 1.884, "bader_charge_e": -2.37, "born_charge_11_33_e": [-2.58, -2.75]}}, "mean_stress_in_the_plane_GPa": -14.1, "effective_polar_frequency_11_33_per_cm": [672, 579], "ions'_part_of_the_permittivity_33": {"linear": 5.54, "between fields of ±1 MV/cm": 5.54}, "with_the_ions_clamped": {"e33_C_per_m2": -0.68, "C33_GPa": 502}, "ions'_part_of_e33_C_per_m2": {"linear": 1.91, "between strains of ±0.5%": 1.91}}}}, "changes": {"from": "AlN with Zn on 8.33% of the cation sites and Hf on 8.33% of the cation sites, as a (0001) film at 0% biaxial strain", "the wurtzite phase's static permittivity along c": {"r²SCAN+rVV10": -0.87, "r²SCAN": -0.89, "PBEsol": -1.04, "LDA": -0.98, "methods_agree_on_the_sign": "yes"}, "the wurtzite phase's e33, in C/m²": {"r²SCAN+rVV10": -0.52, "r²SCAN": -0.51, "PBEsol": -0.55, "LDA": -0.55, "methods_agree_on_the_sign": "yes"}, "the wurtzite phase's d33 with its plane clamped, in pm/V": {"r²SCAN+rVV10": -2.35, "r²SCAN": -2.28, "PBEsol": -2.74, "LDA": -2.7, "methods_agree_on_the_sign": "yes"}, "the wurtzite phase's thickness coupling kt², in %": {"r²SCAN+rVV10": -4.8, "r²SCAN": -4.5, "PBEsol": -5.3, "LDA": -5.5, "methods_agree_on_the_sign": "yes"}, "the wurtzite phase's C33, in GPa": {"r²SCAN+rVV10": 79, "r²SCAN": 77, "PBEsol": 77, "LDA": 81, "methods_agree_on_the_sign": "yes"}}, "r²SCAN+rVV10_structure_of_the_wurtzite_phase": {"cell_A": [[9.2, 0.0, 0.0], [0.0, 10.623, 0.0], [0.0, 0.0, 10.219]], "fractional_positions": {"Al": "0.9985 0.0002 0.9966; 0.1659 0.2469 0.9978; 0.0019 0.1615 0.2498; 0.1658 0.4082 0.2492; 0.0002 0.9989 0.5002; 0.1648 0.2437 0.5011; 0.0003 0.1651 0.7490; 0.1641 0.4128 0.7542; 0.0036 0.5020 0.9943; 0.1605 0.7552 0.9940; 0.0012 0.6724 0.2535; 0.1639 0.9255 0.2497; 0.9982 0.5009 0.5092; 0.1624 0.7584 0.5036; 0.0009 0.6678 0.7496; 0.1657 0.9189 0.7495; 0.3335 0.0005 0.9950; 0.5016 0.2465 0.9980; 0.3322 0.1667 0.2481; 0.5004 0.4037 0.2468; 0.5030 0.2421 0.4997; 0.3344 0.1656 0.7491; 0.3322 0.4932 0.9979; 0.5003 0.7555 0.9885; 0.4991 0.9297 0.2526; 0.5008 0.7590 0.5102; 0.4994 0.9201 0.7496; 0.8320 0.2453 0.9919; 0.6664 0.1598 0.2511; 0.6682 0.9983 0.4995; 0.8338 0.2448 0.5065; 0.6649 0.1651 0.7483; 0.8336 0.4154 0.7533; 0.6638 0.4994 0.9896; 0.8361 0.7534 0.9915; 0.8373 0.9227 0.2515; 0.6712 0.4976 0.5135; 0.8367 0.7523 0.5084; 0.6671 0.6684 0.7500; 0.8341 0.9182 0.7492", "Zn": "0.3323 0.0024 0.5032; 0.5017 0.4101 0.7563; 0.3310 0.6713 0.7602; 0.6672 0.0000 0.0004", "Hf": "0.3277 0.6700 0.2322; 0.3356 0.4965 0.5035; 0.8369 0.4128 0.2495; 0.6677 0.6755 0.2534", "N": "0.9993 0.0021 0.1837; 0.1627 0.2472 0.1848; 0.9977 0.1654 0.4358; 0.1525 0.4118 0.4338; 0.9992 0.0019 0.6848; 0.1654 0.2490 0.6867; 0.0004 0.1663 0.9349; 0.1649 0.4135 0.9395; 0.0128 0.5081 0.1835; 0.1504 0.7624 0.1814; 0.9990 0.6642 0.4384; 0.1565 0.9151 0.4300; 0.0002 0.4993 0.6924; 0.1566 0.7561 0.6849; 0.0002 0.6657 0.9351; 0.1650 0.9189 0.9366; 0.3312 0.0022 0.1849; 0.5033 0.2422 0.1861; 0.3325 0.1802 0.4294; 0.5183 0.4109 0.4319; 0.3312 0.0002 0.6976; 0.4997 0.2389 0.6801; 0.3326 0.1682 0.9377; 0.4986 0.4145 0.9521; 0.3333 0.4835 0.1915; 0.5020 0.7680 0.1763; 0.3337 0.6781 0.4361; 0.5093 0.9134 0.4329; 0.3233 0.4967 0.6945; 0.5073 0.7545 0.6897; 0.3299 0.6643 0.9697; 0.4913 0.9153 0.9314; 0.6699 0.9978 0.1980; 0.8340 0.2382 0.1812; 0.6715 0.1653 0.4364; 0.8351 0.4148 0.4487; 0.6690 0.9995 0.6848; 0.8343 0.2500 0.6897; 0.6660 0.1752 0.9301; 0.8357 0.4171 0.9436; 0.6573 0.4988 0.1804; 0.8443 0.7565 0.1816; 0.6674 0.6649 0.4520; 0.8352 0.9137 0.4377; 0.6760 0.5038 0.6925; 0.8347 0.7504 0.6903; 0.6675 0.6675 0.9396; 0.8430 0.9135 0.9310"}}, "run_times": ["one phase's search with PET-MAD, and its r²SCAN+rVV10 relaxations in our DFT code (96 atoms): 215 s on 4 vCPUs (AMD EPYC).", "one phase's search with PET-MAD, and its r²SCAN+rVV10 relaxations in our DFT code (96 atoms): 157 s on 8 vCPUs (AMD EPYC).", "one phase's r²SCAN+rVV10 relaxations in our DFT code as a clamped film, with starts and steps from PET-MAD (96 atoms): 280 s on 8 vCPUs (Intel Xeon).", "r²SCAN+rVV10 relaxations and responses to fields and strains, for 1 phase, in our DFT code (96 atoms): 578 s on 16 vCPUs (AMD EPYC).", "the phases relaxed again in r²SCAN, in our DFT code, with steps from PET-MAD (96 atoms): 157 s on 8 vCPUs (Intel Xeon).", "r²SCAN relaxations and responses to fields and strains, for 1 phase, in our DFT code (96 atoms): 444 s on 16 vCPUs (AMD EPYC).", "the phases relaxed again in PBEsol, in our DFT code, with steps from PET-MAD (96 atoms): 125 s on 8 vCPUs (Intel Xeon).", "PBEsol relaxations and responses to fields and strains, for 1 phase, in our DFT code (96 atoms): 261 s on 16 vCPUs (AMD EPYC).", "the phases relaxed again in LDA, in our DFT code, with steps from PET-MAD (96 atoms): 42 s on 8 vCPUs (AMD EPYC).", "LDA relaxations and responses to fields and strains, for 1 phase, in our DFT code (96 atoms): 735 s on 16 vCPUs (Intel Xeon).", "HSE06 single points in our DFT code, with a search for lower electronic states (96 atoms): 244 s on 16 vCPUs (AMD EPYC 9755)."]}